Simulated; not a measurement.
{"formula": "Ag2AuZn6", "space_group": "C2/m", "property": "relaxed structure and formation energy", "method": {"name": "r²SCAN", "program": "dft", "known_error": "On alloys and other crystals with few anions or none in our tests, it missed measured formation enthalpies by 0.05 eV per atom and volumes by 1.5% on average. Its competing phases and elements may have used any of our builds. Put on one zero, their energies agreed within 0.13 meV per atom in nine of ten, but about one magnetic run in fifty ended in another state."}, "notes": ["The values with spin–orbit coupling rest on a further run, with no atom moved. All the others leave it out.", "The hull is built from a list of measured and predicted phases of these elements, in the same method. Most of those were relaxed by a learned potential and then loosely by DFT, which in a few left the potential's cell as it was.", "In our tests the cohesive energies of 22 transition metals missed by 0.4 eV per atom on average, and a compound carries its elements' errors in proportion.", "The states at the Fermi level are averaged over about 0.1 eV.", "A label such as Zn1 counts that element's sites, in the structure's order.", "The crystal's structure is within 0.1 Å of space group Immm.", "The formation energy is relative to fcc Ag, fcc Au and hcp Zn.", "Our list of phases has no other structure of this formula, so none was compared."], "values": {"formation_energy_eV_per_atom": -0.024, "energy_above_hull_meV_per_atom": 84, "cohesive_energy_eV_per_atom": 2.02, "band_gap_eV": 0.0, "states_at_fermi_level_per_eV_per_atom": 0.29, "unenhanced_sommerfeld_coefficient_mJ_per_K2_per_mol_of_atoms": 0.67, "density_g_per_cm3": 9.11, "volume_Å3_per_atom": 16.3, "magnetic_order": "none", "formation_energy_with_spin_orbit_eV_per_atom": -0.028, "band_gap_with_spin_orbit_eV": 0.0, "states_at_fermi_level_with_spin_orbit_per_eV_per_atom": 0.29, "dimensions_of_bonding": 3, "is_polar": false, "nearest_neighbours_Å": {"Ag–Zn": 2.63, "Au–Zn": 2.63}, "neighbours": {"Ag": "8 Zn (4 at 2.63 and 4 at 2.72 Å) and 2 Ag at 2.99 Å", "Au": "8 Zn (4 at 2.63 and 4 at 2.70 Å) and 2 Au at 2.99 Å", "Zn1": "2 Ag at 2.63 Å, 2 Au at 2.70 Å and 7 Zn at 2.79 to 2.99 Å", "Zn2": "1 Au at 2.63 Å, 3 Ag (1 at 2.63 and 2 at 2.72 Å) and 7 Zn at 2.77 to 2.99 Å"}, "lowest_mixture_of_other_formulas": [{"formula": "AuZn3", "space_group": "Pm-3n", "share_of_atoms": 0.444, "formation_energy_eV_per_atom": -0.18, "structure_is_from": "the Materials Project"}, {"formula": "Ag6Zn7", "space_group": "R-3m", "share_of_atoms": 0.289, "formation_energy_eV_per_atom": -0.052, "structure_is_from": "Alexandria"}, {"formula": "AgZn2", "space_group": "Fd-3m", "share_of_atoms": 0.267, "formation_energy_eV_per_atom": -0.048, "structure_is_by_analogy": true}], "energy_above_that_mixture_meV_per_atom": 84}, "structure": {"cell": {"a": 13.537, "b": 7.409, "c": 2.994, "beta": 102.39}, "sites": [["Ag", "4i", 0.3347, 0, 0.3355], ["Au", "2a", 0, 0, 0], ["Zn", "4h", 0, 0.3034, 0.5], ["Zn", "8j", 0.1673, 0.193, 0.1665]], "relaxed_in": "r²SCAN", "before_relaxation": {"source": "a calculated one from the Alexandria database", "space_group": "C2/m", "cell": {"a": 13.547, "b": 7.486, "c": 3.091, "beta": 100.32}, "sites": [["Ag", "4i", 0.3347, 0, 0.3329], ["Au", "2a", 0, 0, 0], ["Zn", "4h", 0, 0.3037, 0.5], ["Zn", "8j", 0.1673, 0.1923, 0.1644]]}}, "notes_on_the_results": {"notes": ["DFT reaches this structure both by itself and after a learned potential has taken the relaxation's first steps. No distortion of lower symmetry was looked for, except any that an order of spins or orbitals brings, so the crystal may be unstable against one.", "No lower state came from starting with parallel spins."]}, "run_times": {"relaxation_and_ground_state": ["The learned potential PET-MAD, first guess at the structure, which DFT may not use (9 atoms): 8 s on 4 vCPUs (AMD EPYC).", "r²SCAN single point, 5 runs (9 atoms): from 16 s (216 k-points, light settings) to 27 s (216 k-points, spin-polarised, light settings) on 4 vCPUs (Intel Xeon), summing to 1.9 min.", "r²SCAN relaxation, 5 runs (9 atoms): from 7 s (108 k-points, 5 steps) to 34 s (640 k-points, 7 steps) on 16 vCPUs, summing to 80 s.", "r²SCAN single point with band energies (9 atoms, 351 k-points, bands at 418 k-points): 12 s on 16 vCPUs (AMD EPYC).", "r²SCAN single point with density of states (9 atoms, 144 k-points, 1,152-point k-mesh for the density of states): 12 s on 16 vCPUs (Intel Xeon).", "r²SCAN+SOC single point with density of states (9 atoms, 144 k-points, 1,152-point k-mesh for the density of states): 53 s on 16 vCPUs (Intel Xeon).", "Together these used 50 vCPU-minutes."]}}